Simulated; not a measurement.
{"fragment": "SiH2I", "formula": "SiH2I", "covered_by": "N(CH3)2*, 5 in the cell, or 4.0 a nm²", "face": "tetragonal MoSi₂(112)", "about": "Part of a network of reactions for the thermal atomic layer deposition of MoSi2 on itself. The slab was cut from the crystal at rev-vdW-DF2's lattice (a = 3.215, c = 7.867 Å), and is 8.3 Å thick, with its lowest 57% of atoms held and Si outermost. In rev-vdW-DF2 it had the lowest surface energy of 19 endings of 9 low-index faces that aren't polar, each in its smallest cell, at chemical potentials midway between those of the film's equilibria with its two neighbouring solids. In rev-vdW-DF2's tests of this slab with Cl, CO and an adatom, a finer k-mesh than the energies' moved an energy of adsorption by up to 0.02 eV (1.8%), a wider cell (where the site was the same) by 0.03 eV (2.3%), and more held layers by 0.09 eV (7.4%), where the percentages are of those energies' mean size. Its outer atoms shift off their symmetric places, in patterns that lie within 0.02 eV a cell of one another. The film is taken to be this form of the crystal, though it may grow in another, or be amorphous.", "method": "Plane-wave PAW DFT in our DFT code. rev-vdW-DF2 made the structures and vibrations, from starts that learned potentials proposed, and r²SCAN+rVV10, optB88-vdW and RPBE are single points on those structures. optB88-vdW is close kin to rev-vdW-DF2, so their agreement shows little. RPBE has no dispersion, so it binds large fragments too weakly, to the slab and to each other. A star marks what is adsorbed. Energies are electronic, with no zero-point energy unless they say so. PET-MAD ran with D3 dispersion. The slab is Mo24Si60, with its lowest 48 atoms held, in a cell of 1.24 nm² by 25 Å, with a dipole correction. Its k-mesh is 2×2 shifted for structures and 3×3 for energies, which are extrapolated from a Gaussian smearing of 0.2 eV. Each energy had a search for lower electronic states. rev-vdW-DF2's also tested for a magnet, and the other methods have spin only where it found one. In a bond or a structure the slab's atoms are marked (s) and the layer's (l), and z is from the slab's highest atom under the layer alone. Atoms count as bonded within 1.22 times the sum of their covalent radii plus 0.1 Å, and hollows of different stacking aren't told apart. Wavenumbers are with the slab held still, so by the reduced mass the stretch of a bond to one of its atoms is too low, by up to about half where that atom is much the lighter. The layer is held still too, so the stretch of a heavy atom's bond to one of its light atoms can be several times too low. The layer's copies are spectators, and whatever the equation names is added to them. Every structure has that same count, which stay whole on the slab but are arranged anew, and its energy is taken against the layer alone, as its own search arranged it, which needn't be the lowest way. What is added can squeeze the spectators into the rest of a small cell, which can cost more than on a wide face at this coverage. Only a metal atom that is added, bare or in a complex, may bond to spectators, and not if one of its ligands is their like. Any other bond to one counts as another species, and so as another step. Whether such a layer would form, or last at a process's temperature, isn't tested here.", "the_layer_alone_in_rev-vdW-DF2": {"copies_by_their_bonds": {"N to 1 Si": 5}}, "known_errors": ["Against 9 binding energies of H, O and small molecules on Ru, Rh and Ir, derived from measurements, the mean absolute error was 0.33 eV (29% of the mean size) in rev-vdW-DF2, 0.49 (43%) in r²SCAN+rVV10, 0.33 (29%) in optB88-vdW and 0.29 (25%) in RPBE. In rev-vdW-DF2, all of them were too strong. RPBE's error is mostly that of NH₃ and two alkanes, which it binds too weakly or not at all. In rev-vdW-DF2, 7 differences between them of over 0.2 eV (0.61 on average) were 25% off, and 100% had the right sign. So rev-vdW-DF2 missed our pass mark (0.2 eV and 25%, with differences under 50% off and 85% right in sign). Trends between faces are barely tested. No measured case had a halogen, a precursor or a large ligand, or was on Mo or a compound.", "That check is of clean faces. Among spectators only two values were checked, water's binding among O on Ru and CO's barrier to burning among O on Rh (with 0.44 of a layer, against the measured 0.5), and the mean absolute error was 0.18 eV (20% of the mean size) in rev-vdW-DF2, 0.33 (37%) in r²SCAN+rVV10, 0.18 (21%) in optB88-vdW and 0.27 (30%) in RPBE. These are too few for a pass.", "A lower arrangement may exist. A fragment that is no step's reactant has seldom had such a start.", "Of 161 random states and tops on covered faces, a search twice as long from another seed found one lower by over 0.1 eV for 29 (18%), by 1.12 eV at most, and only a higher one for 25. It found one for 1 of the 2 that had none.", "In 14 random cases with no spin in the narrower cells, VASP's r²SCAN+rVV10 gave the saddles' heights over their two ends within 0.008 eV of this program's on average (1.0% of their mean size), and 0.04 eV at worst."], "search": "The learned potential PET-MAD relaxed 68 starts, and then 32 changes to the lowest. Some were set aside, as it bonded to a spectator (3 starts); it broke up (2 starts). Another learned potential relaxed the lowest again. DFT relaxed 4 of the proposed structures.", "reaction": "SiH4(g) + HI(g) → SiH2I* + 1.5 H2(g)", "its_energy_eV": {"covered": {"rev-vdW-DF2": -1.19, "r²SCAN+rVV10": -1.29, "optB88-vdW": -1.3, "RPBE": -0.06, "range": "1.24 eV, 129% of their mean size (0.11 eV without RPBE)", "signs": "agree"}, "clean": {"rev-vdW-DF2": -1.71, "r²SCAN+rVV10": -1.82, "optB88-vdW": -1.77, "RPBE": -1.13}}, "rise_from_the_clean_face_eV": {"rev-vdW-DF2": 0.52, "r²SCAN+rVV10": 0.53, "optB88-vdW": 0.47, "RPBE": 1.07, "range": "0.60 eV, 93% of their mean size (0.06 eV without RPBE)", "signs": "agree"}, "in_rev-vdW-DF2": {"bonded": "Si to 1 Si", "bonded_on_the_clean_face": "Si to 1 Si", "bonds_to_the_slab_Å": {"Si1–Si(s)": [2.38]}, "own_bonds_Å": {"Si1–H2": 1.5, "Si1–H3": 1.49, "Si1–I4": 2.53}, "bader_charge_e": -0.19, "bader_charges_e": {"Si1": 1.61, "H2": -0.64, "H3": -0.64, "I4": -0.52}, "work_function_eV": {"the_layer_alone": 3.76, "with_it": 4.25}, "wavenumbers_cm-1": "35 40 62 159 241 329 469 627 701 886 2120 2158", "to_the_nearest_spectators_Å": ["H3–H(l) 2.17", "Si1–H(l) 2.66", "I4–C(l) 3.68"], "structure_Å": "Si1 0.00 0.00 2.09; H2 -0.28 -1.45 2.32; H3 1.48 0.20 2.15; I4 -0.83 1.02 4.25; Si(s) -0.74 0.74 -0.04; H(l) 3.65 0.08 2.01; H(l) -2.41 -1.10 1.80; C(l) 1.49 3.29 2.52"}, "run_times": ["a search for a fragment's layers with the learned potential PET-MAD (165 atoms): 3,953 s on 16 vCPUs (AMD EPYC).", "anneals by molecular dynamics, and relaxations with a learned potential, and not DFT (129 atoms): 100 s on one shared H100.", "relaxations with a learned potential, and not DFT, 2 runs (129 to 133 atoms): 2 to 3 s each on one shared H100.", "rev-vdW-DF2 relaxation of a slab in our DFT code, 9 runs (129 to 133 atoms): 160 to 443 s each on 16 vCPUs (AMD EPYC, Intel Xeon).", "rev-vdW-DF2 single point on a slab in our DFT code, with a search for lower electronic states, 3 runs (129 to 133 atoms): 66 to 515 s each on 16 vCPUs (AMD EPYC, Intel Xeon).", "a search for a fragment's poses with the learned potential PET-MAD (88 atoms): 178 s on 16 vCPUs (AMD EPYC).", "a search for a fragment's poses among spectators with the learned potential PET-MAD (133 atoms): 954 s on 16 vCPUs (Intel Xeon).", "r²SCAN+rVV10 single point on a slab in our DFT code, with a search for lower electronic states, 2 runs (129 to 133 atoms): 216 to 326 s each on 16 vCPUs (AMD EPYC, Intel Xeon).", "optB88-vdW single point on a slab in our DFT code, with a search for lower electronic states, 2 runs (129 to 133 atoms): 65 to 153 s each on 16 vCPUs (AMD EPYC, Intel Xeon).", "RPBE single point on a slab in our DFT code, with a search for lower electronic states, 2 runs (129 to 133 atoms): 42 to 55 s each on 16 vCPUs (AMD EPYC).", "rev-vdW-DF2 force constants of an adsorbate by finite differences in our DFT code (133 atoms): 435 s on 16 vCPUs (Intel Xeon)."]}